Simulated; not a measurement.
{"formula": "ScNi3CuB", "space_group": "P6/mmm", "property": "plasma frequency and Fermi velocity", "method": {"name": "r²SCAN", "program": "The DFT code and BoltzTraP2 26.3.1", "known_error": "In our tests on 28 metals, its plasma frequencies missed the measured ones by 13% in the median and were mostly too high, most of all in the magnets Fe and FeSn, at 1.7 and 2.6 times the measured."}, "notes": ["BoltzTraP2 interpolated the bands from 750 irreducible k-points. The sums over the Fermi surface are at 300 K, without spin–orbit coupling. The plasma frequency is Drude's, unscreened. All electrons are taken to have one mean free path λ, which isn't calculated. Correlations that make electrons heavier are left out."], "structure": {"cell": {"a": 4.879, "c": 6.798}, "sites": [["Sc", "1a", 0, 0, 0], ["Sc", "1b", 0, 0, 0.5], ["Ni", "6i", 0.5, 0, 0.2946], ["Cu", "2c", "1/3", "2/3", 0], ["B", "2d", "1/3", "2/3", 0.5]], "relaxed_in": "r²SCAN", "starting_structure": "a calculated one, made by putting other elements into a structure from the Materials Project or the Crystallography Open Database and relaxing it with the learned potential PET-OMat"}, "values": {"plasma_frequency_eV": 4.48, "rms_fermi_velocity_1e5_m_per_s": 4.44, "resistivity_times_mean_free_path_1e-16_ohm_m2": 11.9, "lowest_plasma_frequency_eV": 3.73, "highest_plasma_frequency_eV": 5.69, "resistivity_times_mean_free_path_along_best_axis_1e-16_ohm_m2": 8.49, "resistivity_times_mean_free_path_along_worst_axis_1e-16_ohm_m2": 14.9}, "ground_state": {"method": "r²SCAN", "program": "dft", "energy_above_hull_meV_per_atom": 0, "magnetic_order": "none"}, "notes_on_the_results": {"notes": ["The plasma frequency is 3.73 eV in the ab plane and 5.69 along c, with a root mean square of 4.48. On their own k-mesh, these sums have 0.46 states per eV and atom at the Fermi level.", "The resistivity times λ is 14.9 × 10⁻¹⁶ Ω m² in the ab plane and 8.49 along c, with a harmonic mean of 11.9."]}, "run_times": {"this_property": ["r²SCAN single point with band energies (12 atoms, 384 k-points, bands at 56 k-points): 28 s on 4 vCPUs (Intel Xeon).", "r²SCAN single point with band energies, 6 runs (12 atoms, 384 k-points): from 8 s (bands at 144 k-points) to 20 s (bands at 750 k-points) on 16 vCPUs (AMD EPYC), summing to 90 s.", "BoltzTraP2, band interpolation and Boltzmann transport, 4 runs (12 atoms): from 6 s (9 bands, 56 irreducible k-points) to 13 s (9 bands, 750 irreducible k-points) on 4 vCPUs (AMD EPYC), summing to 34 s.", "Together these used 28 vCPU-minutes."]}}